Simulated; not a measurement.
{"formula": "Sr3Ag4In2", "space_group": "C2/m", "property": "plasma frequency and Fermi velocity", "method": {"name": "r²SCAN", "program": "The DFT code and BoltzTraP2 26.3.1", "known_error": "In our tests on 28 metals, its plasma frequencies missed the measured ones by 13% in the median and were mostly too high, most of all in the magnets Fe and FeSn, at 1.7 and 2.6 times the measured."}, "notes": ["BoltzTraP2 interpolated the bands from 1682 irreducible k-points. The sums over the Fermi surface are at 300 K, without spin–orbit coupling. The plasma frequency is Drude's, unscreened. All electrons are taken to have one mean free path λ, which isn't calculated. Correlations that make electrons heavier are left out."], "structure": {"cell": {"a": 11.729, "b": 4.879, "c": 9.36, "beta": 112.02}, "sites": [["Sr", "2a", 0, 0, 0], ["Sr", "4i", 0.3619, 0, 0.3066], ["Ag", "4i", 0.0914, 0, 0.4242], ["Ag", "4i", 0.2727, 0, 0.9337], ["In", "4i", 0.3399, 0, 0.671]], "relaxed_in": "r²SCAN", "starting_structure": "a calculated one from the Alexandria database"}, "values": {"plasma_frequency_eV": 3.14, "rms_fermi_velocity_1e5_m_per_s": 4.16, "resistivity_times_mean_free_path_1e-16_ohm_m2": 23.9, "lowest_plasma_frequency_eV": 2.52, "highest_plasma_frequency_eV": 3.92, "resistivity_times_mean_free_path_along_best_axis_1e-16_ohm_m2": 16.4, "resistivity_times_mean_free_path_along_worst_axis_1e-16_ohm_m2": 33.8}, "ground_state": {"method": "r²SCAN", "program": "dft", "energy_above_hull_meV_per_atom": 48, "magnetic_order": "none"}, "notes_on_the_results": {"notes": ["The plasma frequency is 3.92 eV along b, 2.81 at 4° from c and 2.52 at 4° from the normal to the bc plane, with a root mean square of 3.14. On their own k-mesh, these sums have 0.60 states per eV and atom at the Fermi level.", "The resistivity times λ is 16.4 × 10⁻¹⁶ Ω m² along b, 28.6 at 4° from c and 33.8 at 4° from the normal to the bc plane, with a harmonic mean of 23.9."]}, "run_times": {"this_property": ["r²SCAN single point with band energies, 8 runs (9 atoms, 192 k-points): from 14 s (bands at 85 k-points) to 39 s (bands at 614 k-points) on 16 vCPUs (AMD EPYC), summing to 3.8 min.", "BoltzTraP2, band interpolation and Boltzmann transport, 4 runs (9 atoms, 6 bands): from 4 s (85 irreducible k-points) to 15 s (1,682 irreducible k-points) on 4 vCPUs (AMD EPYC), summing to 31 s.", "Together these used 63 vCPU-minutes."]}}